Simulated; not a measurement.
{"formula": "La2SeF4", "space_group": "P4_2/mnm", "property": "Bader charges", "method": {"name": "r²SCAN, with Bader's analysis of the density", "program": "our DFT code", "known_error": "In our tests on over 100 crystals, our DFT code's and VASP's mean charges of an element differed by 0.01 e in the median, and by about 0.3 e at most, in perchlorates, where our DFT code's match a calculation with all the electrons."}, "notes": ["A Bader charge is not an oxidation state: in a salt it's usually smaller, and in an alloy it also counts how the atoms share the space.", "Our own script averages the atoms' charges, and gives any maximum of the density on a bond between two like atoms of a non-metal or metalloid to those atoms.", "The remaining notes are on the crystal's structure and ground state.", "The gap of a halide in r²SCAN is typically 25 to 35% too narrow, by our tests."], "structure": {"cell": {"a": 7.636, "c": 4.001}, "sites": [["La", "4f", 0.279, 0.279, 0], ["Se", "2a", 0, 0, 0], ["F", "8i", 0.1693, 0.5889, 0]], "relaxed_in": "r²SCAN", "starting_structure": "a calculated one from the Alexandria database"}, "values": {"mean_charges_e": {"La": 2.23, "Se": -1.22, "F": -0.81}, "mean_basin_volumes_Å3": {"La": 18.2, "Se": 28.7, "F": 12.9}}, "ground_state": {"method": "r²SCAN", "program": "our DFT code", "energy_above_hull_meV_per_atom": 43, "magnetic_order": "none"}, "notes_on_the_results": {"notes": ["The remaining notes are on the crystal's structure and ground state.", "The crystal lies 43 meV per atom above another structure of this formula, one built by analogy with a form of Ce₂SeF₄, in space group R-3m."]}, "run_times": {"this_property": ["Our DFT code, r²SCAN single point with Bader charges (14 atoms, 160 k-points): 17 s on 4 vCPUs (AMD EPYC)."]}}